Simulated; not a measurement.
{"formula": "YMnB", "space_group": "P4/nmm", "property": "one free layer's structure and bands, and the energy to peel it off the crystal", "method": {"name": "r²SCAN+rVV10", "program": "dft", "known_error": "Layers with moments or a Hubbard U are all but untested against measurement, and in our tests of r²SCAN+rVV10 on others its exfoliation energies lay within the wide scatter of measurements for three crystals and 35% under the one measurement for a fourth, and of gapless layers only graphene has been compared, whose work function it put 0.3 eV too low."}, "notes": ["The layer's values leave out spin–orbit coupling.", "The free layer keeps the order of spins that it has within the crystal, and no other was tried.", "r²SCAN can give a metal moments that the real one lacks, so the layer's may be false, and so may the bands that it has with them.", "The layer was relaxed with about 14 Å of vacuum between its images, keeping its symmetry, and wasn't tested for distortions or unstable vibrations. Its cell is converged to about 0.3% by its stress, with any steps made between relaxations in fixed cells.", "The space group and the ground state are the bulk crystal's, as are the sizes of the errors in the later notes, though their warnings about the method hold for the layer too.", "The remaining notes are on the crystal's structure and ground state.", "r²SCAN+rVV10 can give a metal moments that are too large, or that the real one lacks, and can choose the wrong order."], "caution": "Some of these results are doubtful; see the notes after them.", "structure": {"free_layer": {"layer_group_in_its_standard_setting": "p4/nmm", "cell": {"a": 3.507, "b": 3.507, "gamma": 90.0}, "columns": ["element", "x", "y", "height_Å", "moment_within_its_sphere_μB"], "atoms": [["Y", 0.5, 0.5, -2.389, -0.08], ["Y", 0.0, 0.0, 2.389, -0.08], ["Mn", 0.0, 0.5, 0.0, 1.98], ["Mn", 0.5, 0.0, 0.0, 1.98], ["B", 0.0, 0.0, -1.211, -0.12], ["B", 0.5, 0.5, 1.211, -0.12]], "relaxed_in": "r²SCAN+rVV10"}, "bulk_crystal": {"origin_choice": 2, "cell": {"a": 3.537, "c": 7.945}, "sites": [["Y", "2c", 0.25, 0.25, 0.3067], ["Mn", "2a", 0.75, 0.25, 0], ["B", "2c", 0.25, 0.25, 0.8546]], "relaxed_in": "r²SCAN+rVV10", "starting_structure": "a calculated one, made by putting other elements into a structure from the Materials Project or the Crystallography Open Database and relaxing it with the learned potential PET-OMat"}}, "values": {"exfoliation_energy_meV_per_Å2": 122.1, "exfoliation_energy_meV_per_atom": 255, "layer_band_gap_eV": 0.0, "layer_states_at_fermi_level_per_eV_per_atom": 0.65, "layer_work_function_eV": 3.55, "layer_magnetic_order": "ferromagnetic", "layer_net_moment_μB_per_formula_unit": 1.56, "layer_thickness_between_outermost_nuclei_Å": 4.78, "layer_strain_when_freed_percent": -0.8, "layer_spacing_in_the_crystal_Å": 7.94, "shortest_contact_between_layers_Å": 3.96}, "ground_state": {"method": "r²SCAN+rVV10", "program": "dft", "energy_above_hull_meV_per_atom": 53, "magnetic_order": "ferromagnetic"}, "notes_on_the_results": {"notes": ["The shortest contact between the crystal's layers is Y–Y, which may be partly a chemical bond, unlike those in the van der Waals crystals of our tests."]}, "run_times": {"this_property": ["r²SCAN+rVV10 single point, 2 runs (6 atoms, 2,304 k-points, spin-polarised): 15 to 25 s each on 16 vCPUs (AMD EPYC).", "r²SCAN+rVV10 single point, 2 runs (6 atoms, 256 k-points, spin-polarised, cell with vacuum): 26 to 27 s each on 4 vCPUs (AMD EPYC).", "r²SCAN+rVV10 relaxation in a fixed cell, 3 runs (6 atoms, 256 k-points, spin-polarised, cell with vacuum): from 9 s (5 steps) to 14 s (4 steps) on 16 vCPUs (AMD EPYC), summing to 36 s.", "r²SCAN+rVV10 single point with band energies (6 atoms, 256 k-points, bands at 120 k-points, spin-polarised, cell with vacuum): 13 s on 16 vCPUs (AMD EPYC).", "Together these used 27 vCPU-minutes."]}}